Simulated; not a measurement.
{"property": "segregation of a dopant, solute or vacancy to a planar fault", "host": "Pt", "host_structure": "fcc", "fault": "intrinsic stacking fault on (1 1 1)", "guest": "Zn on a site of Pt", "series": ["Guests on sites of Pt at the intrinsic stacking fault on (1 1 1) in fcc Pt"], "definition": "A segregation energy is that of the cell with the guest at a site, less that with it at the reference, 12.6 Å from the fault's middle. A negative one means that the fault binds the guest.", "method": "r²SCAN, with plane waves and PAW, in a fixed periodic cell of 132 sites, in which the faults lie 25 Å apart and the guest 9.7 Å from its images. The learned potential PET-MAD, which knows no charge, relaxed 15 starts, with the guest or its neighbours pushed off each site. r²SCAN relaxed every atom, from each ideal site, keeping each start's symmetry. The plane waves faded out smoothly about a cutoff of 570 eV, with Gaussian smearing of 0.2 eV, and energies are taken to zero width. It was relaxed on 4×4×1 k-points, and its energy is on 7×7×2. The DFT code's search for lower electronic states ran on each final structure, on the coarser mesh, and included magnetic ones. PBEsol and RPBE repeated the main sites as single points on r²SCAN's structures, at 330 and 330 eV. The structures were scaled by 0.994 for PBEsol and 1.013 for RPBE, which brings the pure host to that functional's own volume. There is no spin–orbit coupling, and no vibration or temperature. Neighbours are listed out to 3.40 Å, or to 1.22 times the nearest one's distance if that is more.", "known_errors": "No segregation energy has been checked directly. The changes that they imply in an intrinsic fault's energy missed their check against four measured alloys of Cu and Ag, with 5 to 10% of solute: all fell, as measured, but the median error was 75% (8 mJ/m²), and the three of Cu fell too far. Wider or longer cells, or denser k-meshes, moved the energies of ten substitutional solutes in nonmagnetic elemental metals by 0.005 eV (5%) on average, and at most by 0.02. Larger cells weren't tried in compounds. A search with three times the starts and no symmetry changed one of 13 cases drawn at random, none of them an interstitial, by over 0.01 eV. That was Ni in TiN, by 0.06, which can leave its site in several directions. A metal's expansion is an estimate, corrected by the finer mesh's stress and a guessed stiffness, and can differ by 0.05 Å from its relaxed structure's.", "segregation_energy_on_the_site_nearest_the_fault's_middle_eV": {"r2SCAN": 0.019, "PBEsol": -0.003, "RPBE": -0.003}, "agreement": "A method is within 0.01 of zero, so the sign is unsure. They span 0.022, or 264% of their mean size.", "lowest_site_near_the_fault": {"height_ang": -3.46, "segregation_energy_eV": {"r2SCAN": -0.04, "PBEsol": -0.04, "RPBE": -0.038}}, "sites": [{"height_ang": -1.17, "segregation_energy_eV": {"r2SCAN": 0.019, "PBEsol": -0.003, "RPBE": -0.003}, "r2SCAN": {"without_the_guest": {"stacking": "hexagonal", "neighbours_ang": "6 Pt at 2.787, 3 Pt at 2.806, 3 Pt at 2.832", "bader_charge_e": -0.01}, "neighbours_ang": "6 Pt at 2.756, 3 Pt at 2.771, 3 Pt at 2.782", "move_off_the_site_ang": 0.04, "bader_charge_e": 0.8, "segregation_on_the_coarser_mesh_eV": 0.027}}, {"height_ang": -3.46, "segregation_energy_eV": {"r2SCAN": -0.04, "PBEsol": -0.04, "RPBE": -0.038}, "r2SCAN": {"without_the_guest": {"stacking": "cubic", "neighbours_ang": "3 Pt at 2.781, 6 Pt at 2.787, 3 Pt at 2.806", "bader_charge_e": 0.01}, "neighbours_ang": "3 Pt at 2.748, 6 Pt at 2.755, 3 Pt at 2.764", "move_off_the_site_ang": 0.05, "bader_charge_e": 0.82, "segregation_on_the_coarser_mesh_eV": -0.048}}, {"height_ang": -5.73, "segregation_energy_eV": {"r2SCAN": -0.021}, "r2SCAN": {"without_the_guest": {"stacking": "cubic", "neighbours_ang": "6 Pt at 2.783, 6 Pt at 2.787", "bader_charge_e": 0.0}, "neighbours_ang": "6 Pt at 2.740, 6 Pt at 2.754", "move_off_the_site_ang": 0.0, "bader_charge_e": 0.82, "segregation_on_the_coarser_mesh_eV": -0.048}}, {"height_ang": -10.28, "segregation_energy_eV": {"r2SCAN": 0.001}, "r2SCAN": {"without_the_guest": {"stacking": "cubic", "neighbours_ang": "12 Pt at 2.787", "bader_charge_e": 0.0}, "neighbours_ang": "6 Pt at 2.746, 6 Pt at 2.755", "move_off_the_site_ang": 0.0, "bader_charge_e": 0.81, "segregation_on_the_coarser_mesh_eV": -0.005}}, {"height_ang": -12.56, "role": "the reference", "stands_at_eV": 0.0, "r2SCAN": {"without_the_guest": {"stacking": "cubic", "neighbours_ang": "12 Pt at 2.787", "bader_charge_e": 0.0}, "neighbours_ang": "6 Pt at 2.747, 6 Pt at 2.755", "move_off_the_site_ang": 0.0, "bader_charge_e": 0.81}}], "change_in_the_fault's_energy_for_each_percent_of_those_sites_mJ_per_m2": {"about": "It's an estimate for dilute guests spread at random, with no segregation. One part sums the energies on the 6 atomic planes of Pt nearest the fault, and is uncertain by about 0.7, from the reference alone. The other is from the fault's own stress, as each per cent changes the lattice by −0.043%, taken as alike along all axes.", "r2SCAN": -3.8, "its_parts": {"from_the_sites": -2.0, "from_the_lattice": -1.8}}, "relaxation_volume_at_the_reference_from_the_cell's_pressure_r2SCAN_ang3": -2.0, "clean_fault_r2SCAN": {"energy_mJ_per_m2": 336, "expansion_along_the_normal_ang": 0.08, "volume_for_each_site_ang3": 15.36}, "perfect_crystal_r2SCAN": {"space_group": "Fm-3m (225)", "unstrained_cell_to_which_the_indices_refer": {"a_ang": 3.942, "b_ang": 3.942, "c_ang": 3.942, "alpha": 90.0, "beta": 90.0, "gamma": 90.0}, "bulk_modulus_at_fixed_shape_and_sites_GPa": 271}, "structures_r2SCAN": {"about": "The atoms are those nearest the guest, in Å from it, with z along the fault's normal.", "cell_ang": [[8.361, -4.827, 0.0], [0.0, 9.655, 0.0], [0.0, 0.0, 25.116]], "at_a_height_of_-1.17_ang": ["Zn 0.000 0.000 0.000", "Pt 1.369 2.392 -0.037", "Pt 2.756 -0.010 -0.037", "Pt -1.387 -2.381 -0.037", "Pt 1.387 -2.381 -0.037", "Pt -2.756 -0.010 -0.037", "Pt -1.369 2.392 -0.037", "Pt 1.396 0.806 2.254", "Pt 0.000 -1.612 2.254", "Pt -1.396 0.806 2.254", "Pt 1.375 0.794 -2.284", "Pt 0.000 -1.588 -2.284", "Pt -1.375 0.794 -2.284", "Pt -2.795 -1.614 2.285", "Pt 2.795 -1.614 2.285", "Pt 0.000 3.228 2.285", "Pt -2.805 -1.620 -2.332", "Pt 2.805 -1.620 -2.332", "Pt 0.000 3.239 -2.332", "Pt 0.000 0.000 4.558", "Pt 4.169 2.407 -0.045", "Pt 0.000 -4.814 -0.045", "Pt -4.169 2.407 -0.045", "Pt 2.779 3.218 2.282", "Pt 4.177 0.798 2.282", "Pt -1.398 -4.016 2.282", "Pt 1.398 -4.016 2.282", "Pt -4.177 0.798 2.282", "Pt -2.779 3.218 2.282", "Pt 2.767 3.211 -2.337"], "at_the_reference": ["Zn 0.000 0.000 0.000", "Pt 1.376 0.794 -2.241", "Pt -1.376 -0.794 2.241", "Pt 1.376 -0.794 2.241", "Pt 0.000 -1.589 -2.241", "Pt 0.000 1.589 2.241", "Pt -1.376 0.794 -2.241", "Pt 1.377 2.386 0.000", "Pt 2.755 0.000 0.000", "Pt -1.377 -2.386 0.000", "Pt 1.377 -2.386 0.000", "Pt -2.755 0.000 0.000", "Pt -1.377 2.386 0.000", "Pt 2.802 1.618 2.271", "Pt -2.802 -1.618 -2.271", "Pt 0.000 -3.236 2.271", "Pt 2.802 -1.618 -2.271", "Pt -2.802 1.618 2.271", "Pt 0.000 3.236 -2.271", "Pt 1.394 0.805 4.527", "Pt -1.394 -0.805 -4.527", "Pt 0.000 -1.609 4.527", "Pt 1.394 -0.805 -4.527", "Pt -1.394 0.805 4.527", "Pt 0.000 1.609 -4.527", "Pt -4.165 -0.791 2.269", "Pt 2.768 3.211 -2.269", "Pt -2.768 -3.211 2.269", "Pt 4.165 0.791 -2.269", "Pt -1.397 -4.003 -2.269"]}, "run_times": ["r²SCAN relaxation of the perfect crystal, in the DFT code (1 atoms): 16 s on 8 vCPUs (AMD EPYC).", "r²SCAN relaxation of a fault, with single points of it and of the perfect crystal, in the DFT code (11 atoms): 445 s on 16 vCPUs (AMD EPYC).", "a search of a guest's sites and forms on the learned potential PET-MAD (132 atoms): 39 s on 16 vCPUs (Intel Xeon).", "r²SCAN runs of the wide cell without a guest, in the DFT code, 2 runs (132 atoms): 140 to 540 s each on 16 vCPUs (AMD EPYC, AMD EPYC 9755).", "r²SCAN relaxation and single point of a guest at one site, in the DFT code, 5 runs (132 atoms): 2,054 to 3,118 s each on 16 vCPUs (AMD EPYC, AMD EPYC 9755, Intel Xeon 6975P-C).", "PBEsol search for the perfect crystal's volume, in the DFT code (1 atoms): 5 s on 8 vCPUs (AMD EPYC).", "PBEsol single points on r²SCAN's structures, in the DFT code, 3 runs (132 atoms): 982 to 2,275 s each on 16 vCPUs (Intel Xeon).", "RPBE search for the perfect crystal's volume, in the DFT code (1 atoms): 5 s on 8 vCPUs (AMD EPYC).", "RPBE single points on r²SCAN's structures, in the DFT code, 3 runs (132 atoms): 988 to 1,091 s each on 16 vCPUs (AMD EPYC 9755, Intel Xeon)."]}